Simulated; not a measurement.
{"formula": "Sc2PaIO8", "space_group": "Cmmm", "property": "refractive index and optical absorption", "method": {"name": "r²SCAN with spin–orbit coupling, by independent particles, with the shift that would give HSE06's gap without the coupling, and without excitons, local fields or phonons", "program": "dft", "known_error": "In our tests it missed 15 measured gaps of compounds of Tl, Pb or Bi by 0.4 eV on average, mostly too low, and eight refractive indices were 4% too high."}, "notes": ["Each transition is smeared by 0.1 eV, which limits how well an onset is placed.", "r²SCAN misplaces the f levels of Pa, so the transitions from or to them are unreliable.", "The remaining notes are on the crystal's structure and ground state.", "Few compounds of Pa have been made, so a missing competing phase is likelier than usual.", "Where empty 5f levels set the gap, that in r²SCAN can be far narrower than a hybrid functional's, and we haven't tested it against measurement."], "values": {"refractive_index_at_long_wavelengths": 2.27, "electronic_permittivity": 5.17, "refractive_index_at_589_nm": 2.37, "refractive_index_at_589_nm_by_polarisation": {"along a": 2.44, "along b": 2.22, "along c": 2.46}, "birefringence_at_long_wavelengths": 0.226, "birefringence_at_589_nm": 0.243, "abbe_number": 16, "onset_of_direct_absorption_at_1_per_μm_eV": 3.61, "onset_above_band_gap_eV": 0.62, "onset_of_direct_absorption_at_10_per_μm_eV": 3.74, "direct_absorption_at_589_nm_per_μm": 0, "efficiency_of_an_ideal_solar_cell_0.5_μm_thick_by_direct_absorption_percent": 0.7}, "structure": {"cell": {"a": 6.81, "b": 6.942, "c": 6.735}, "sites": [["Sc", "4k", 0, 0, 0.2569], ["Pa", "2b", 0.5, 0, 0], ["I", "2c", 0.5, 0, 0.5], ["O", "4g", 0.1909, 0, 0], ["O", "4h", 0.1967, 0, 0.5], ["O", "8n", 0, 0.3046, 0.2602]], "relaxed_in": "r²SCAN", "starting_structure": "a calculated one from the Alexandria database"}, "ground_state": {"method": "r²SCAN", "program": "dft", "energy_above_hull_meV_per_atom": 127, "magnetic_order": "none"}, "notes_on_the_results": {"notes": ["Every transition is moved up by 1.05 eV, which without the coupling would make the least direct gap 3.68 eV, as in HSE06. The coupling narrows r²SCAN's least direct gap by 0.07 eV, to 2.56 eV, which the shift makes 3.61 eV. It narrows r²SCAN's band gap by 0.05 eV, and the same change turns the 3.04 eV in HSE06 into 2.99 eV.", "All polarisations reach 1 per μm together, at 3.61 eV.", "Up to 11 eV, the mean ε₂, smoothed by 0.1 eV, has peaks of 4.7 at 4.3 eV, 7.1 at 7.7 eV and 4.5 at 9.8 eV.", "Sunlight (AM1.5G) offers 1.9 mA/cm² above the band gap of 2.99 eV, of which a film 500 nm thick on a mirror, with no reflection at its front, absorbs 0.3 by direct transitions. With only the radiative loss of a perfect absorber with that gap, a film's efficiency would be 0.7%. With so indirect a gap a real film also absorbs with a phonon's help, as silicon does, and could be far more efficient.", "Without the coupling, by the same functional and shift, absorption would reach 1 per μm at 3.88 eV, which is 0.84 eV above its band gap of 3.04 eV; the spread between polarisations would be 0.27 eV; the index at 589 nm would be 2.36; the Abbe number would be 17.5; a film's efficiency would be 0.2%."]}, "run_times": {"this_property": ["r²SCAN single point (12 atoms, 72 k-points): 15 s on 4 vCPUs (Intel Xeon).", "HSE06 single point with band energies (12 atoms, 64 k-points, bands at 4 k-points): 64 s on 16 vCPUs (Intel Xeon).", "r²SCAN+SOC single point with band energies (12 atoms, 72 k-points, with a search for the band edges over many further k-points): 14 s on 16 vCPUs (Intel Xeon).", "r²SCAN+SOC single point with independent-particle optics (12 atoms, 108 k-points, 6,912-point k-mesh for the optics, 116 empty bands): 24 min on 32 vCPUs (Intel Xeon).", "r²SCAN single point with independent-particle optics (12 atoms, 108 k-points, 6,912-point k-mesh for the optics, 108 bands): 88 s on 16 vCPUs (Intel Xeon).", "r²SCAN single point with independent-particle optics (12 atoms, 96 k-points, 48-point k-mesh for the optics, 108 bands, k·p interpolation between the k-points): 49 s on 4 vCPUs (Intel Xeon).", "Together these used 14 vCPU-hours."]}}